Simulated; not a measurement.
{"formula": "Bi2MoO6", "space_group": "P2_1/c", "property": "the electronic and static permittivities, Born charges and optical vibrations at Γ", "method": {"name": "the dielectric response, starting from the crystal as relaxed in LDA", "program": "our DFT code", "run_in": "LDA", "as_run": ["Our DFT code calculated the response to a field and the vibrations at Γ by perturbation theory in LDA, for the relaxed crystal."], "by_quantity": ["birefringence: LDA, of the electrons alone, at long wavelengths; in size", "refractive index: LDA, of the electrons alone, at long wavelengths"], "in_general": "Perturbation theory gives the electronic permittivity and, except in most magnets, the Born charges. Where it can't take the ground state's functional, another stands in. Harmonic vibrations give the ions' part. Against measurements, r²SCAN's electronic permittivity was typically 5% off (HSE06's 2%), at worst 31% high or 66% low, and the top frequency 3%. Across 120 crystals, r²SCAN's static permittivity was typically 4% off below 20, and 21% above. Our DFT code gives the electrons' response and force constants. A repeat uses VASP. Our own scripts take slopes where runs give only forces or Berry phases, impose symmetry and sum rules, find the modes, and apply Gonze and Lee's formulas."}, "notes": ["Our DFT code calculated the response to a field and the vibrations at Γ by perturbation theory in LDA, for the relaxed crystal."], "caution": "Some of these results are doubtful; see the notes after them.", "values": {"electronic_permittivity": 6.03, "static_permittivity": null, "refractive_index": 2.456, "birefringence": 0.047, "lowest_optical_vibration_at_Γ_in_cm⁻¹": 20, "highest_vibration_at_Γ_without_the_longitudinal_shift_in_cm⁻¹": 908, "highest_vibration_at_Γ_with_the_longitudinal_shift_in_cm⁻¹": 908}, "structure": {"cell": {"a": 16.858, "b": 22.114, "c": 5.486, "beta": 90.34}, "sites": [["Bi", "4e", 0.0751, 0.192, 0.0185], ["Bi", "4e", 0.0875, 0.691, 0.043], ["Bi", "4e", 0.0899, 0.5671, 0.4919], ["Bi", "4e", 0.2436, 0.5682, 0.9938], ["Bi", "4e", 0.2437, 0.1938, 0.5037], ["Bi", "4e", 0.2435, 0.688, 0.5338], ["Bi", "4e", 0.4097, 0.6943, 0.9826], ["Bi", "4e", 0.4157, 0.0643, 0.5053], ["Mo", "4e", 0.0853, 0.0659, 0.5018], ["Mo", "4e", 0.2675, 0.0635, 0.0006], ["Mo", "4e", 0.4144, 0.181, 0.0206], ["Mo", "4e", 0.4197, 0.5544, 0.5085], ["O", "4e", 0.0163, 0.0962, 0.7086], ["O", "4e", 0.0109, 0.2528, 0.2618], ["O", "4e", 0.0329, 0.033, 0.2609], ["O", "4e", 0.0375, 0.6496, 0.3813], ["O", "4e", 0.1409, 0.008, 0.6418], ["O", "4e", 0.1407, 0.13, 0.3921], ["O", "4e", 0.1618, 0.6153, 0.7552], ["O", "4e", 0.1681, 0.7487, 0.2526], ["O", "4e", 0.1781, 0.6168, 0.2591], ["O", "4e", 0.1785, 0.249, 0.7545], ["O", "4e", 0.2033, 0.0129, 0.1413], ["O", "4e", 0.2076, 0.1169, 0.8567], ["O", "4e", 0.3057, 0.6475, 0.8818], ["O", "4e", 0.3185, 0.1044, 0.2444], ["O", "4e", 0.3214, 0.0228, 0.7662], ["O", "4e", 0.3393, 0.2281, 0.1415], ["O", "4e", 0.3496, 0.7385, 0.2695], ["O", "4e", 0.3542, 0.6026, 0.3597], ["O", "4e", 0.3643, 0.5087, 0.718], ["O", "4e", 0.3682, 0.1372, 0.7817], ["O", "4e", 0.4659, 0.1426, 0.2605], ["O", "4e", 0.4776, 0.5183, 0.2706], ["O", "4e", 0.4793, 0.601, 0.6954], ["O", "4e", 0.4847, 0.2266, 0.8805]], "relaxed_in": "LDA", "starting_structure": "a measured one from the Crystallography Open Database"}, "notes_on_the_results": {"notes": ["Electronic permittivity ε∞, with the ions held: 5.95 along b, and from 5.96 to 6.18 in the plane of a and c, with a mean of 6.03. Well below the gap and above the vibrations, the mean gives a refractive index of 2.456, and the birefringence is 0.047.", "Born charges in e, as means over directions, with their range over an element's sites: Bi +4.30 to +5.66, Mo +5.02 to +5.45, O −2.88 to −1.98.", "The static permittivity is too unsure to count as a result. A polar vibration, at 47 cm⁻¹, is too near zero to tell whether the crystal would distort, since for such a vibration a real frequency under 60 cm⁻¹ can't be told from an imaginary one. As calculated, the static permittivity would be 24.5 along b, and from 25.8 to 35.8 in the plane of a and c, with a mean of 28.7. The lowest vibration that adds 0.1 or more is at 31 cm⁻¹ (kinetic energy 56% Bi, 25% Mo and 19% O). The polar vibrations' mean frequency, weighted by what each adds and taken over inverse squares, is only roughly 78 cm⁻¹.", "Optical vibrations at Γ, without the longitudinal shift, run from 20 to 908 cm⁻¹, and number 429. The lowest one's kinetic energy is 55% Bi, 26% Mo and 19% O, and the highest one's 89% O and 11% Mo. With the field that a long polar wave brings, the highest frequency in any direction is 908 cm⁻¹."], "on_the_method": {"caveats": ["The static permittivity is too unsure to count as a result. A polar vibration, at 47 cm⁻¹, is too near zero to tell whether the crystal would distort, since for such a vibration a real frequency under 60 cm⁻¹ can't be told from an imaginary one."]}}, "run_times": {"this_calculation": ["Our DFT code, LDA DFPT Γ-point phonons, permittivity and Born charges with their ground state (144 atoms, 8 k-points, further k-points of its own for the field's response): 2.7 h on 16 vCPUs (Intel Xeon)."]}}